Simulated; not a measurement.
{"material": "amorphous SiO₂/largely crystalline HfO₂ with an oxide layer of 75% Ge and 25% Pa", "family": "dipole layers between amorphous silica and largely crystalline hafnia", "design": {"dopant": "Pa", "codopant": "Ge", "share": 75}, "added_cations_1e14_per_cm2": {"Ge": 5.44, "Pa": 1.81}, "method": "Learned potentials made this structure. NEP89 quenched the two films, and PET-MAD relaxed them, and then, with every mass set to 25 u, melted the middle of the stack at 5000 K, held it at 3200 K for 4.5 ps, cooled it to 1400 K in 9 ps and then to 100 K, and relaxed it. r²SCAN at 500 eV (PAW, Γ point, dipole correction) then relaxed it for up to 12 steps, towards 0.12 eV/Å. Atoms tagged 0 stayed where the potentials put them, and those tagged 2 moved as one body. The undoped stacks' and crystalline oxides' values were calculated beforehand in the DFT code, with the same PAW files. A threshold shift is the vacuum step of a blank, which is the same stack with a layer of HfO₂, less this stack's.", "check_against_measurements": "This method missed its check: for six elements, differences between mean shifts were 0.32 V off, where 0.25 was allowed and predicting no change gives 0.44. That supports a large change's direction, and not its size. The other quantities are unchecked. No measured shift was compared for Ge. No measured shift was compared for Pa.", "limits": "There is no silicon channel, gate metal or fixed charge, and the layer was put at the interface by hand. The potentials have no explicit long-range electrostatics. PET-MAD's energies favour large dipoles more than r²SCAN's do, so it probably exaggerates differences between layers. The slab's free faces can set its gap. The melt's height is fixed by an assumed volume for each oxide, which the added thickness mostly repeats.", "note": "This is one small glass. Its step scatters from glass to glass by 0.6 to 1.2 V, depending on the layer, so only the mean of many is a prediction. A state's shares are as the DFT code divides it among the atoms, and another division would give other shares.", "zero_of_the_shifts": "The blank only adds HfO₂ to HfO₂, which should shift nothing, yet its vacuum step lies 0.26 ± 0.05 V from that of the stack with no layer, for an unknown cause. So the zero of these shifts is unsure by about that much, and those from the blank were mostly more negative than the measured ones. This layer's mean shift is negative from the blank and positive from the stack with no layer, so the calculation doesn't show which way it moves a threshold.", "threshold_shift_of_all_cells_V": {"mean": -0.126, "standard_error": 0.066, "cells": 125, "mean_from_the_stack_with_no_layer": 0.135}, "r2SCAN": {"vacuum_step_hafnia_less_silica_eV": -0.571, "slab_gap_eV": 2.406, "highest_filled_state_shares": {"O": 0.96, "Si": 0.0, "Hf": 0.04, "Ge": 0.0, "Pa": 0.0}, "lowest_empty_state_shares": {"O": 0.11, "Si": 0.0, "Hf": 0.01, "Ge": 0.0, "Pa": 0.87}, "threshold_shift_V": -1.131, "largest_force_left_eV_per_angstrom": 0.117, "dopants": {"Ge": {"effective_coordination_number": 4.07, "oxygen_bond_angstrom": 1.771, "share_of_its_oxygens_on_Si": 0.32, "share_of_its_oxygens_on_Hf": 0.55}, "Pa": {"effective_coordination_number": 5.86, "oxygen_bond_angstrom": 2.2, "share_of_its_oxygens_on_Si": 0.08, "share_of_its_oxygens_on_Hf": 0.85}}, "Si_O_Si_bridges": 44, "oxygens_on_one_Si": 8, "O_O_bonds": 0}, "structure_from_the_learned_potentials": {"cell_angstrom": [10.5, 10.5, 29.0], "elements": "O O O O O Si Si Si Si O Si Si O O O O O O O O Si Si O O Si Si O O O O Si O O Si Si O O Si O O Si Si Si Si O Si O O O O O O Si Si O O O Si O O O O O Si O O O O O Si O O Hf O Hf Hf Hf Hf O O O O O O O O O O O Hf O O O O O O O O O O O O O O Hf Hf Hf O O O O O Hf Hf Hf O O O O O Hf Hf Hf Hf Hf Hf O Hf O Hf Hf O O O O O Hf Hf O O Hf O O O Ge O Ge Ge O O O O O O O Pa O Ge O O Ge O O O O Pa Ge O O", "tags": "0110100111100100111001010110001111000011111110111000011100000000001110012211112111212112212221211212122112122121212112121221222211221111212221121111111111111111111111111", "positions_angstrom": [[1.5, 6.109, 8.448], [9.934, 2.612, 10.75], [10.114, 0.336, 12.197], [9.453, 1.032, 5.121], [9.574, 6.876, 9.766], [4.208, 8.184, 6.126], [9.647, 2.476, 5.916], [9.05, 5.908, 10.938], [9.608, 10.418, 13.698], [3.619, 9.362, 10.318], [7.139, 4.044, 9.303], [3.072, 6.487, 8.314], [7.533, 4.379, 7.817], [10.394, 5.176, 11.507], [8.498, 3.562, 5.502], [2.8, 2.696, 7.44], [2.132, 1.465, 9.723], [3.11, 1.048, 12.116], [3.175, 7.538, 12.174], [9.347, 2.106, 7.479], [7.524, 4.675, 6.231], [0.04, 3.611, 11.877], [7.769, 8.031, 7.56], [1.567, 3.121, 11.982], [6.704, 9.218, 7.59], [0.354, 7.181, 8.837], [10.219, 8.932, 13.919], [3.265, 4.152, 5.356], [8.193, 6.123, 5.846], [9.105, 8.671, 5.32], [2.577, 2.194, 11.117], [5.792, 2.985, 11.796], [9.227, 0.406, 9.622], [6.545, 1.789, 10.972], [9.963, 10.041, 5.632], [0.976, 9.902, 5.113], [5.645, 8.907, 6.404], [2.952, 1.328, 8.305], [5.624, 0.494, 10.825], [3.606, 3.302, 10.522], [4.242, 6.537, 12.935], [2.853, 7.963, 10.6], [9.317, 1.151, 11.047], [4.902, 4.113, 10.964], [8.136, 6.723, 11.988], [2.338, 2.895, 5.883], [9.454, 7.124, 16.858], [3.597, 6.745, 9.813], [5.678, 4.632, 9.662], [3.351, 7.867, 7.479], [0.69, 3.065, 5.751], [9.98, 10.101, 7.254], [4.397, 5.188, 5.994], [4.875, 10.144, 9.682], [5.893, 9.109, 8.995], [3.585, 5.661, 14.151], [5.934, 4.643, 5.791], [2.359, 10.478, 5.728], [3.961, 5.355, 7.562], [3.424, 9.337, 5.306], [2.252, 0.192, 7.36], [2.692, 1.472, 5.133], [4.458, 0.77, 8.568], [8.807, 7.499, 6.453], [10.143, 7.243, 7.316], [4.354, 6.725, 5.379], [1.334, 8.099, 9.916], [7.866, 1.345, 11.743], [7.024, 2.435, 9.551], [9.003, 0.622, 8.036], [7.481, 0.161, 7.606], [6.569, 3.692, 16.617], [3.94, 5.076, 23.458], [5.09, 3.325, 23.883], [7.989, 8.588, 19.788], [5.483, 3.72, 18.49], [7.554, 1.839, 16.647], [0.19, 6.907, 18.548], [10.34, 3.335, 23.887], [1.681, 6.792, 20.164], [8.938, 3.449, 15.94], [1.399, 3.329, 20.214], [2.648, 3.332, 23.834], [1.633, 5.431, 17.883], [5.41, 5.076, 22.069], [3.985, 2.193, 14.457], [0.302, 9.418, 16.313], [5.409, 8.578, 22.067], [10.336, 10.334, 23.882], [8.196, 5.379, 16.535], [7.894, 10.332, 23.832], [7.936, 8.582, 21.875], [5.411, 1.579, 22.064], [6.89, 8.611, 18.059], [2.645, 10.329, 23.83], [9.374, 6.913, 20.036], [1.144, 3.836, 15.27], [2.689, 1.584, 21.875], [9.013, 0.953, 17.603], [2.687, 8.583, 21.87], [6.702, 3.681, 20.062], [5.087, 10.328, 23.88], [5.085, 6.826, 23.882], [4.542, 8.135, 19.252], [2.753, 8.794, 19.8], [1.275, 10.334, 22.357], [2.309, 1.534, 19.641], [7.938, 5.08, 21.877], [10.336, 6.831, 23.883], [5.166, 10.269, 13.591], [7.893, 6.835, 23.833], [6.695, 10.118, 20.133], [6.529, 3.328, 22.357], [5.547, 10.255, 18.389], [1.278, 3.335, 22.359], [3.824, 0.131, 19.416], [6.847, 6.898, 20.254], [7.94, 1.584, 21.876], [6.692, 0.008, 16.211], [7.897, 3.332, 23.834], [2.598, 4.889, 19.636], [3.938, 8.577, 23.455], [9.188, 8.581, 23.46], [8.044, 5.304, 19.82], [6.524, 6.828, 22.358], [9.191, 5.081, 23.461], [2.644, 6.833, 23.826], [3.943, 1.578, 23.458], [9.787, 9.093, 18.856], [2.487, 8.821, 16.214], [6.526, 10.33, 22.357], [0.159, 8.583, 22.07], [9.99, 1.152, 14.742], [3.671, 3.021, 19.108], [1.254, 0.93, 18.012], [4.389, 5.444, 18.928], [9.192, 1.584, 23.462], [2.331, 5.357, 15.881], [0.161, 1.587, 22.071], [2.689, 5.078, 21.873], [1.274, 6.832, 22.354], [6.061, 1.702, 18.067], [1.452, 10.285, 20.321], [0.159, 5.082, 22.068], [10.22, 2.936, 14.847], [8.174, 4.703, 10.326], [3.619, 0.623, 13.736], [7.303, 6.495, 13.526], [6.947, 4.803, 13.873], [8.011, 10.06, 13.794], [6.798, 2.001, 14.637], [6.42, 6.398, 15.933], [4.692, 5.293, 11.993], [2.59, 10.086, 14.635], [4.255, 9.427, 16.973], [5.273, 3.816, 14.713], [6.886, 5.478, 18.153], [6.563, 0.234, 14.476], [3.498, 7.055, 16.348], [9.731, 3.414, 13.25], [10.081, 7.88, 15.334], [9.365, 5.097, 18.258], [5.687, 7.256, 13.328], [1.203, 7.128, 15.38], [4.009, 4.273, 16.374], [5.319, 7.135, 17.571], [10.37, 10.378, 17.764], [8.685, 6.693, 14.665], [1.76, 8.346, 18.112]]}, "structure_after_r2SCAN": {"cell_angstrom": [10.5, 10.5, 29.0], "elements": "O O O O O Si Si Si Si O Si Si O O O O O O O O Si Si O O Si Si O O O O Si O O Si Si O O Si O O Si Si Si Si O Si O O O O O O Si Si O O O Si O O O O O Si O O O O O Si O O Hf O Hf Hf Hf Hf O O O O O O O O O O O Hf O O O O O O O O O O O O O O Hf Hf Hf O O O O O Hf Hf Hf O O O O O Hf Hf Hf Hf Hf Hf O Hf O Hf Hf O O O O O Hf Hf O O Hf O O O Ge O Ge Ge O O O O O O O Pa O Ge O O Ge O O O O Pa Ge O O", "tags": "0110100111100100111001010110001111000011111110111000011100000000001110012211112111212112212221211212122112122121212112121221222211221111212221121111111111111111111111111", "positions_angstrom": [[1.5, 6.109, 8.448], [9.915, 2.725, 10.722], [10.119, 0.521, 12.226], [9.453, 1.032, 5.121], [9.573, 6.985, 9.751], [4.208, 8.184, 6.126], [9.647, 2.476, 5.916], [9.057, 6.011, 10.918], [9.597, 10.657, 13.736], [3.635, 9.396, 10.321], [7.122, 4.132, 9.322], [3.072, 6.487, 8.314], [7.533, 4.379, 7.817], [10.416, 5.286, 11.455], [8.498, 3.562, 5.502], [2.8, 2.696, 7.44], [2.127, 1.49, 9.714], [3.099, 1.149, 12.116], [3.101, 7.592, 12.15], [9.347, 2.106, 7.479], [7.524, 4.675, 6.231], [0.042, 3.721, 11.842], [7.769, 8.031, 7.56], [1.568, 3.222, 11.926], [6.704, 9.218, 7.59], [0.366, 7.209, 8.821], [10.163, 9.146, 13.934], [3.265, 4.152, 5.356], [8.193, 6.123, 5.846], [9.105, 8.671, 5.32], [2.57, 2.265, 11.083], [5.771, 3.051, 11.8], [9.23, 0.47, 9.629], [6.522, 1.864, 10.972], [9.963, 10.041, 5.632], [0.976, 9.902, 5.113], [5.645, 8.907, 6.404], [2.952, 1.328, 8.305], [5.64, 0.542, 10.818], [3.622, 3.338, 10.462], [4.191, 6.634, 12.915], [2.844, 8.012, 10.569], [9.311, 1.262, 11.037], [4.877, 4.173, 10.99], [8.162, 6.832, 11.976], [2.338, 2.895, 5.883], [9.384, 7.376, 16.864], [3.592, 6.775, 9.81], [5.685, 4.759, 9.729], [3.351, 7.867, 7.479], [0.69, 3.065, 5.751], [9.98, 10.101, 7.254], [4.397, 5.188, 5.994], [4.896, 10.169, 9.692], [5.902, 9.121, 9.0], [3.595, 5.873, 14.234], [5.934, 4.643, 5.791], [2.359, 10.478, 5.728], [3.961, 5.355, 7.562], [3.424, 9.337, 5.306], [2.252, 0.192, 7.36], [2.692, 1.472, 5.133], [4.458, 0.77, 8.568], [8.807, 7.499, 6.453], [10.143, 7.243, 7.316], [4.354, 6.725, 5.379], [1.35, 8.156, 9.848], [7.86, 1.45, 11.725], [6.982, 2.524, 9.552], [9.003, 0.622, 8.036], [7.481, 0.161, 7.606], [6.53, 3.978, 16.677], [3.839, 5.406, 23.498], [4.989, 3.655, 23.923], [7.892, 8.889, 19.828], [5.38, 4.005, 18.536], [7.5, 2.124, 16.72], [0.093, 7.219, 18.593], [10.239, 3.665, 23.927], [1.573, 7.114, 20.197], [8.884, 3.723, 15.935], [1.291, 3.656, 20.243], [2.547, 3.663, 23.874], [1.541, 5.726, 17.928], [5.31, 5.406, 22.109], [3.96, 2.5, 14.382], [0.239, 9.667, 16.327], [5.308, 8.908, 22.107], [10.236, 10.664, 23.922], [8.091, 5.65, 16.559], [7.794, 10.662, 23.873], [7.836, 8.912, 21.915], [5.31, 1.91, 22.104], [6.791, 8.869, 18.094], [2.544, 10.66, 23.87], [9.269, 7.216, 20.063], [1.08, 4.091, 15.311], [2.588, 1.915, 21.915], [8.973, 1.245, 17.64], [2.586, 8.914, 21.91], [6.582, 4.001, 20.104], [4.986, 10.659, 23.92], [4.984, 7.157, 23.922], [4.472, 8.51, 19.301], [2.668, 9.122, 19.844], [1.174, 10.665, 22.397], [2.199, 1.856, 19.672], [7.837, 5.411, 21.918], [10.235, 7.161, 23.923], [5.163, 10.535, 13.658], [7.792, 7.165, 23.873], [6.608, 10.434, 20.156], [6.428, 3.659, 22.398], [5.45, 10.544, 18.45], [1.178, 3.665, 22.399], [3.715, 0.467, 19.414], [6.745, 7.217, 20.287], [7.839, 1.914, 21.916], [6.671, 0.288, 16.28], [7.796, 3.662, 23.874], [2.502, 5.204, 19.697], [3.837, 8.908, 23.496], [9.087, 8.912, 23.501], [7.932, 5.614, 19.86], [6.424, 7.158, 22.398], [9.09, 5.411, 23.502], [2.543, 7.164, 23.866], [3.842, 1.908, 23.498], [9.701, 9.36, 18.857], [2.431, 9.07, 16.25], [6.425, 10.66, 22.397], [0.059, 8.914, 22.111], [10.008, 1.388, 14.773], [3.587, 3.359, 19.213], [1.196, 1.204, 18.022], [4.279, 5.774, 18.933], [9.091, 1.914, 23.502], [2.253, 5.607, 15.964], [0.06, 1.917, 22.111], [2.588, 5.408, 21.913], [1.173, 7.162, 22.394], [5.964, 2.001, 18.107], [1.357, 10.611, 20.357], [0.058, 5.413, 22.109], [10.17, 3.174, 14.864], [8.182, 4.808, 10.306], [3.609, 0.885, 13.768], [7.27, 6.648, 13.478], [6.884, 4.974, 13.837], [7.994, 10.354, 13.863], [6.724, 2.289, 14.731], [6.263, 6.56, 15.932], [4.538, 5.291, 12.062], [2.573, 10.375, 14.695], [4.218, 9.63, 16.997], [5.231, 4.118, 14.837], [6.775, 5.801, 18.192], [6.552, 0.526, 14.545], [3.42, 7.291, 16.416], [9.744, 3.584, 13.23], [10.027, 8.126, 15.359], [9.242, 5.377, 18.294], [5.651, 7.372, 13.175], [1.142, 7.354, 15.396], [3.94, 4.491, 16.465], [5.223, 7.407, 17.638], [10.315, 10.645, 17.776], [8.572, 6.92, 14.687], [1.693, 8.654, 18.148]]}, "run_times": ["melt and quench of 2 cells with the learned potential PET-MAD, 64 runs (169 atoms): 3,075 to 6,263 s each on 4 vCPUs (AMD EPYC, Intel Xeon).", "r²SCAN relaxation, 128 runs (169 atoms): 196 to 2,552 s each on 16 vCPUs (AMD EPYC, Intel Xeon).", "HSE06 single point, 4 runs (169 atoms): 433 to 587 s each on 16 vCPUs (AMD EPYC)."]}